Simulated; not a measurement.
{"formula": "Ba3PdSn3", "space_group": "C2/m", "property": "relaxed structure and formation energy", "method": {"name": "r²SCAN", "program": "dft", "known_error": "On alloys and other crystals with few anions or none in our tests, it missed measured formation enthalpies by 0.05 eV per atom and volumes by 1.5% on average. Its competing phases and elements may have used any of our builds. Put on one zero, their energies agreed within 0.13 meV per atom in nine of ten, but about one magnetic run in fifty ended in another state."}, "notes": ["A learned potential took the relaxation's first steps, and DFT finished it. No distortion of lower symmetry was looked for, except any that an order of spins or orbitals brings, so the crystal may be unstable against one.", "The values with spin–orbit coupling rest on a further run, with no atom moved. All the others leave it out.", "The hull is built from a list of measured and predicted phases of these elements, in the same method. Most of those were relaxed by a learned potential and then loosely by DFT, which in a few left the potential's cell as it was.", "In our tests the cohesive energies of 22 transition metals missed by 0.4 eV per atom on average, and a compound carries its elements' errors in proportion.", "The states at the Fermi level are averaged over about 0.1 eV.", "A label such as Ba1 counts that element's sites, in the structure's order.", "The formation energy is relative to bcc Ba, fcc Pd (ferromagnetic in r²SCAN, unlike the real metal; the moments lower that metal by about 10 meV per Pd atom) and grey Sn.", "Our list of phases has no other structure of this formula, so none was compared.", "r²SCAN puts grey tin, the reference for Sn, about 0.1 eV per atom too far below white tin, the metal (against the real difference in Mehl et al., arXiv:2010.07168). So a metal's formation energy can be about 0.1 eV too high for each Sn atom, as our fit to measured intermetallics also finds, with a wide scatter. That changes its energy above the hull only where elemental Sn is a competing phase."], "caution": "Some of these results are doubtful; see the notes after them.", "structure": {"cell": {"a": 12.488, "b": 4.909, "c": 16.505, "beta": 103.97}, "sites": [["Ba", "4i", -0.0194, 0, 0.3803], ["Ba", "4i", 0.1153, 0, 0.9217], ["Ba", "4i", 0.2158, 0, 0.2335], ["Pd", "4i", 0.3234, 0, 0.6205], ["Sn", "4i", 0.2863, 0, 0.4533], ["Sn", "4i", 0.4064, 0, 0.9243], ["Sn", "4i", 0.4874, 0, 0.7692]], "relaxed_in": "r²SCAN", "before_relaxation": {"source": "a calculated one from the Alexandria database", "space_group": "C2/m", "cell": {"a": 12.608, "b": 4.978, "c": 16.598, "beta": 108.39}, "sites": [["Ba", "4i", 0.0146, 0, 0.3862], ["Ba", "4i", 0.1046, 0, 0.9195], ["Ba", "4i", 0.239, 0, 0.233], ["Pd", "4i", 0.2751, 0, 0.6124], ["Sn", "4i", 0.3141, 0, 0.4588], ["Sn", "4i", 0.3972, 0, 0.9235], ["Sn", "4i", 0.4604, 0, 0.7626]]}}, "values": {"formation_energy_eV_per_atom": -0.769, "energy_above_hull_meV_per_atom": 70, "cohesive_energy_eV_per_atom": 3.63, "band_gap_eV": 0.0, "states_at_fermi_level_per_eV_per_atom": 0.26, "unenhanced_sommerfeld_coefficient_mJ_per_K2_per_mol_of_atoms": 0.61, "density_g_per_cm3": 5.92, "volume_Å3_per_atom": 35.07, "magnetic_order": "none", "formation_energy_with_spin_orbit_eV_per_atom": -0.77, "band_gap_with_spin_orbit_eV": 0.0, "states_at_fermi_level_with_spin_orbit_per_eV_per_atom": 0.26, "dimensions_of_bonding": 3, "is_polar": false, "nearest_neighbours_Å": {"Pd–Sn": 2.68, "Sn–Sn": 2.97, "Ba–Pd": 3.47, "Ba–Sn": 3.52}, "neighbours": {"Ba1": "3 Pd (2 at 3.47 and 1 at 3.79 Å), 7 Sn at 3.57 to 4.26 Å and 4 Ba (1 at 3.86, 1 at 4.23 and 2 at 4.35 Å) [1 more Sn at 4.80 Å]", "Ba2": "7 Sn (4 at 3.59, 2 at 3.60 and 1 at 3.62 Å) and 6 Ba (2 at 4.31, 2 at 4.43 and 2 at 4.45 Å)", "Ba3": "6 Sn (3 at 3.52, 2 at 3.64 and 1 at 3.72 Å), 2 Pd at 3.56 Å and 6 Ba at 4.23 to 4.43 Å", "Pd": "4 Sn (1 at 2.68, 1 at 2.79 and 2 at 2.93 Å) and 5 Ba (2 at 3.47, 2 at 3.56 and 1 at 3.79 Å)", "Sn1": "3 Pd (1 at 2.68 and 2 at 2.93 Å), 2 Sn at 3.15 Å and 6 Ba at 3.52 to 4.26 Å [1 more Ba at 4.80 Å]", "Sn2": "2 Sn at 2.97 and 2.98 Å (111° apart) and 7 Ba (4 at 3.59, 1 at 3.62 and 2 at 3.64 Å)", "Sn3": "1 Pd at 2.79 Å, 1 Sn at 2.97 Å (Pd–Sn–Sn 115°) and 7 Ba at 3.52 to 3.72 Å"}, "lowest_mixture_of_other_formulas": [{"formula": "BaSn", "space_group": "Cmcm", "share_of_atoms": 0.571, "formation_energy_eV_per_atom": -0.846, "structure_is_from": "the Materials Project"}, {"formula": "BaPdSn", "space_group": "P2_1/c", "share_of_atoms": 0.429, "formation_energy_eV_per_atom": -0.83, "structure_is_from": "OQMD"}], "energy_above_that_mixture_meV_per_atom": 70}, "notes_on_the_results": {"notes": ["The crystal's relaxation moved far from the starting structure.", "No moments survive from a start with parallel spins.", "Its electrons could fill whole bands, but these overlap the next by at least 1.07 eV."]}, "run_times": {"relaxation_and_ground_state": ["The learned potential PET-MAD, first guess at the structure, which DFT may not use (14 atoms): 15 s on 4 vCPUs (AMD EPYC).", "r²SCAN single point, 2 runs (14 atoms): 32 s (80 k-points, light settings) and 33 s (25 k-points, spin-polarised) on 4 vCPUs (Intel Xeon).", "r²SCAN single point (14 atoms, 80 k-points, spin-polarised, light settings): 9 s on 16 vCPUs (AMD EPYC).", "r²SCAN relaxation, 3 runs (14 atoms): from 47 s (96 k-points, 8 steps) to 74 s (200 k-points, 5 steps) on 16 vCPUs (Intel Xeon), summing to 2.9 min.", "r²SCAN single point with band energies (14 atoms, 120 k-points, bands at 144 k-points): 64 s on 16 vCPUs (Intel Xeon).", "r²SCAN single point with density of states (14 atoms, 54 k-points, 432-point k-mesh for the density of states): 32 s on 16 vCPUs (AMD EPYC).", "r²SCAN+SOC single point with density of states (14 atoms, 54 k-points, 432-point k-mesh for the density of states): 1.8 min on 16 vCPUs (Intel Xeon).", "Together these used 1.8 vCPU-hours."]}}